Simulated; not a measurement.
{"formula": "AgMnF4", "space_group": "P2_1/c", "property": "Bader charges", "method": {"name": "r²SCAN+U (U = 1.7 eV on Mn), with Bader's analysis of the density", "program": "our DFT code", "known_error": "In our tests on over 100 crystals, our DFT code's and VASP's mean charges of an element differed by 0.01 e in the median, and by about 0.3 e at most, in perchlorates, where our DFT code's match a calculation with all the electrons."}, "notes": ["A Bader charge is not an oxidation state: in a salt it's usually smaller, and in an alloy it also counts how the atoms share the space.", "Our own script averages the atoms' charges, and gives any maximum of the density on a bond between two like atoms of a non-metal or metalloid to those atoms.", "The remaining notes are on the crystal's structure and ground state.", "In our tests on five chlorides and bromides, the gap in r²SCAN with a U was up to 1.5 eV too narrow. We have tested no fluoride, whose gap may be several eV too narrow.", "r²SCAN+U can choose the wrong magnetic order, or give one to a crystal that really has none."], "caution": "The crystal's structure or ground state is in some doubt; see the notes after the results.", "structure": {"cell": {"a": 5.61, "b": 5.257, "c": 5.319, "beta": 95.07}, "sites": [["Ag", "2a", 0, 0, 0], ["Mn", "2d", 0.5, 0, 0.5], ["F", "4e", 0.2012, 0.1307, 0.4064], ["F", "4e", 0.3809, 0.8303, 0.7744]], "relaxed_in": "r²SCAN+U (U = 1.7 eV on Mn)", "starting_structure": "a calculated one, made by putting other elements into a structure from the Materials Project or the Crystallography Open Database and relaxing it with the learned potential PET-OMat"}, "values": {"mean_charges_e": {"Ag": 0.86, "Mn": 2.03, "F": -0.72}, "mean_basin_volumes_Å3": {"Ag": 18.8, "Mn": 7.8, "F": 12.9}}, "ground_state": {"method": "r²SCAN+U", "program": "our DFT code", "energy_above_hull_meV_per_atom": 0, "magnetic_order": "ferromagnetic", "kind_of_order_is_decided_in_this_method": false}, "notes_on_the_results": {"notes": ["The remaining notes are on the crystal's structure and ground state.", "The crystal's relaxation moved far from the starting structure.", "The magnetic order is undecided, since the lowest states are too close to rank with confidence.", "The gap depends on the order: in r²SCAN+U and on the same k-points, another state, with opposed spins and no net moment, has a gap that is 0.19 eV wider."]}, "run_times": {"this_property": ["Our DFT code, r²SCAN+U single point with Bader charges (12 atoms, 256 k-points, spin-polarised): 16 s on 16 vCPUs (AMD EPYC)."]}}